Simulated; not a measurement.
{"formula": "Ca2LaInO", "space_group": "P4/mmm", "property": "orbital make-up of the electronic states", "method": {"name": "r²SCAN, with Löwdin's projections of the states", "program": "our DFT code", "known_error": "In our tests on 61 crystals, our DFT code and VASP agreed within 0.05 eV on a centre and 1 point on a share nine times in ten, but another choice of orbitals often changes a share by 10 to 60% of itself, and typically moves a centre by 0.1 eV, or by 0.3 for an early metal's d and 0.7 for a metal's p."}, "notes": ["Our DFT code projects the states on free atoms' orbitals, made orthogonal by Löwdin's method, and our own script averages over energy, so counts and shares are approximate.", "A shell's centre is the mean energy of the middle 80% of its filled states, over all its element's atoms, and its marks are the means around their 10% and 90% points. Its count includes its share of the bonds, so a formally empty shell has one too.", "What a shell has below the lowest energy that is counted, as in the 2s bands of N, O and F, is left out, so its count can be short.", "Energies are from the Fermi level, and states are counted down to −12 eV, or −17 for In 5s. A shell may have gaps between its marks, so its centre is a mean and needn't be a level. Weight in a distant band can pull a mark far out, and the centre too.", "Densities of states are of both spins, and are converged to about 5%, except beside narrow peaks and in dips. Those at the Fermi level are averaged over about 0.1 eV, so beside a steep edge they take in its tail.", "The rest of the states lies in shells that aren't named, such as most elements' outer s, or in no orbital, as between the atoms. Most metals' empty p shells aren't projected on, so their neighbours' counts and shares take in part of that weight.", "The empty d shell of Ca is projected on for the shares, and not for the counts.", "The d shells of Ca and La are wide enough to take in part of the neighbours' states, so their weight in the filled states and at the Fermi level can be too high.", "The f shell of La is empty in the free atom, so its count is mixed in from other states, and its weight in the filled states and at the Fermi level depends much on the projection.", "These states are calculated without spin–orbit coupling, which would split In 5p."], "caution": "The crystal's structure or ground state is in some doubt; see the notes after the results.", "values": {"filled_shells": {"La 5d": {"electrons_per_atom": 2.1, "centre_eV": -2.28, "lower_mark_eV": -5.7, "upper_mark_eV": -0.6}, "La 4f": {"electrons_per_atom": 0.1, "centre_eV": -2.78, "lower_mark_eV": -5.5, "upper_mark_eV": -0.6}, "In 5s": {"electrons_per_atom": 1.4, "centre_eV": -5.41, "lower_mark_eV": -6.0, "upper_mark_eV": -4.4}, "In 5p": {"electrons_per_atom": 3.2, "centre_eV": -1.34, "lower_mark_eV": -2.2, "upper_mark_eV": -0.7}, "O 2p": {"electrons_per_atom": 5.1, "centre_eV": -5.47, "lower_mark_eV": -6.0, "upper_mark_eV": -4.7}}, "states_at_the_fermi_level_per_eV_per_atom": 0.14, "mean_states_per_eV_per_atom_in_ranges_from_the_fermi_level": {"−1.5 to 0 eV": 0.5, "−0.3 to 0 eV": 0.081, "0 to 0.3 eV": 0.28, "0 to 1.5 eV": 0.84}, "shares_at_the_fermi_level_percent": {"Ca 3d": 45, "La 5d": 37, "In 5p": 11, "La 4f": 3, "the rest": 3}, "states_at_the_fermi_level_per_eV_per_atom_of_its_element": {"Ca 3d": 0.16, "La 5d": 0.26, "La 4f": 0.022, "In 5s": 0.001, "In 5p": 0.081, "O 2p": 0.001}}, "structure": {"cell": {"a": 4.887, "c": 5.078}, "sites": [["Ca", "2e", 0, 0.5, 0.5], ["La", "1a", 0, 0, 0], ["In", "1c", 0.5, 0.5, 0], ["O", "1b", 0, 0, 0.5]], "relaxed_in": "r²SCAN", "starting_structure": "a calculated one from the Alexandria database"}, "ground_state": {"method": "r²SCAN", "program": "our DFT code", "energy_above_hull_meV_per_atom": 23, "magnetic_order": "none"}, "notes_on_the_results": {"notes": ["Within 1.5 eV of the Fermi level the density of states, per eV and atom and averaged over about 0.1 eV, is highest (1.71) at the upper end of that range. Within 1.5 eV of the Fermi level it is lowest (0.076) at −0.15 eV.", "The remaining notes are on the crystal's structure and ground state.", "The ground state's bands, in r²SCAN, touch or overlap only slightly, and that functional can close a real gap."]}, "run_times": {"this_property": ["Our DFT code, r²SCAN single point with density of states, 2 runs (5 atoms, 7×7×7 k-mesh, 2,548-point k-mesh for the density of states): 25 to 29 s each on 4 vCPUs (AMD EPYC).", "Of these, the runs added for the analysis of the shells (methods run: r²SCAN) used 1.7 vCPU-minutes.", "Of these, the runs added for the analysis of the Fermi level (methods run: r²SCAN) used 1.9 vCPU-minutes.", "A calculation may also rest on runs that weren't added for it."]}}